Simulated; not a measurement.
{"formula": "Cu2CdSnTe2S2", "space_group": "Fmm2", "property": "point defect", "of": {"defect": "Te vacancy"}, "method": {"name": "r²SCAN+rVV10 supercell at one k-point, searched from several starting structures in PBEsol, corrected for its size, and set against HSE06's band edges", "program": "VASP 6.6.1, with our DFT code for the band edges and the permittivity, and pydefect 0.10.1 for the correction", "known_error": "Seven anion vacancies' levels were 0.6 eV from measured ones on average; formation energies were 0.5 eV off for Schottky and Frenkel pairs, nearly all in halides, and a like calculation of neutral oxygen vacancies was 0.8 eV off; those tests had no host whose gap r²SCAN closes."}, "notes": ["The remaining notes are on the crystal's structure and ground state.", "r²SCAN+rVV10 puts Cu's and Ag's filled d levels too high, so such a compound's gap is typically 0.6 to 1.1 eV too narrow, and can close."], "caution": "Some of these results are doubtful; see the notes after them.", "structure": {"cell": {"a": 8.31, "b": 8.333, "c": 11.581}, "sites": [["Cu", "8b", 0.25, 0.25, 0], ["Cd", "4a", 0, 0, 0.2059], ["Sn", "4a", 0, 0, 0.7189], ["Te", "8c", 0, 0.247, 0.3694], ["S", "8d", 0.2372, 0, 0.5879]], "relaxed_in": "r²SCAN+rVV10", "starting_structure": "a calculated one from the Open Quantum Materials Database"}, "values": {"host_band_gap_eV": 0.56, "stable_charges": [0], "further_charges_may_be_stable": true, "transition_levels": [], "formation_energy_with_fermi_level_at_valence_band_top_eV": {"0": 0.66}, "formation_energy_with_fermi_level_in_mid_gap_eV": 0.66, "growth_for_these_energies": {"favours_the_defect": "most", "chemical_potentials_from_elements_at_0_K_eV": {"Te": -0.22}, "in_equilibrium_with": ["the phases into which the crystal would decompose, in its place", "elemental Cu", "solid SnTe from the Materials Project", "solid Cu₅Sn₂Te₇ from the Materials Project"]}, "opposite_growth": {"chemical_potentials_from_elements_at_0_K_eV": {"Te": -0.07}, "in_equilibrium_with": ["the phases into which the crystal would decompose, in its place", "solid SnTe from the Materials Project", "solid Sn₄Te₅ (structure by analogy)"], "adds_to_formation_energy_eV": 0.15}}, "ground_state": {"method": "r²SCAN+rVV10", "program": "our DFT code", "energy_above_hull_meV_per_atom": 58, "magnetic_order": "none"}, "notes_on_the_results": {"notes": ["Charges from +2 to 0 were calculated, in a supercell of 48 atoms whose images lie 11.0 Å apart. There, at one mean-value k-point, away from Γ, VASP relaxed six defect structures with PBEsol, and then, with r²SCAN+rVV10, the best at each charge that the defect held. A relaxation stops, often at its first step in the second functional, once it is predicted to gain under 4 meV more in the first or 8 meV in the second, and that gain is counted. One that runs out of steps may have up to 50 meV left. The size correction (after Kumagai and Oba) uses a static permittivity of 12.0 to 13.9 by axis, from our DFT code's perturbation theory with r²SCAN. That functional gives this crystal a direct gap of only 0.06 eV, so the permittivity is a rough one, from a coarse k-mesh that avoids the points of high symmetry.", "Aligned by the mean electrostatic potential, HSE06's valence-band top lies 0.43 eV below r²SCAN+rVV10's, and its conduction-band bottom 0.09 eV above r²SCAN+rVV10's, whose gap is 0.04 eV with the supercell's settings. Since its bands meet or nearly do, r²SCAN+rVV10's edges needn't be the same states as HSE06's, so whatever rests on them is rough. Spin–orbit coupling is left out, and may narrow that gap by up to a few tenths of an eV. Unless it is said below, a deep level stays put while those edges move, so its depth changes by that edge's shift.", "The defect is neutral at every Fermi level, with no level in the gap.", "At a charge of 0, its 2 nearest Cu (at first 2.57 Å away) move about 0.5 Å outwards, its nearest Sn (at first 2.73 Å away) moves about 0.5 Å inwards, and its nearest Cd (at first 2.80 Å away) moves about 0.4 Å inwards.", "These energies put the crystal 58 meV per atom above its competing phases of other formulas, so it is taken as level with them, which narrows the chemical potentials' range or fixes them.", "No run was made at a negative charge, since the search stops where PBEsol shows no level of the defect's own for more electrons, so such a state isn't ruled out.", "No growth is in equilibrium with so unstable a crystal. Its own atoms' chemical potentials are on average 0.06 eV higher than those that are used, and one element's may be many times that, which would shift the formation energies, but not the levels."]}, "run_times": {"this_property": ["Our DFT code, r²SCAN single point, 2 runs (8 atoms): 5 s (4×4×4 k-mesh) and 51 s (432 k-points) on 4 vCPUs.", "Our DFT code, r²SCAN single point with band energies, 4 runs (8 atoms): from 8 s (5×5×5 k-mesh, bands at 4 k-points) to 50 s (245 k-points, bands at 183 k-points) on 4 vCPUs, summing to 96 s.", "Our DFT code, HSE06 single point with band energies, 2 runs (8 atoms, 75 k-points): 56 s (bands at 4 k-points) and 86 s (bands at 2 k-points) on 16 vCPUs.", "Our DFT code, HSE06 single point (8 atoms, 75 k-points): 65 s on 16 vCPUs (Intel Xeon).", "Our DFT code, r²SCAN DFPT permittivity and Born charges with their ground state (8 atoms, 45 k-points): 9.7 min on 4 vCPUs (Intel Xeon Platinum 8488C).", "Our DFT code, r²SCAN DFPT Γ-point phonons with their ground state (8 atoms, 45 k-points): 7.8 min on 16 vCPUs (AMD EPYC).", "pydefect, finite-size charge corrections, 3 runs: 2 to 3 s each on 4 vCPUs (AMD EPYC), summing to 7 s.", "Its runs, timed or not, include those on the perfect crystal, and any on an element, but not those behind its hull of competing phases."]}}